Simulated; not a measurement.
{"formula": "SrNb4O11", "space_group": "P6_322", "property": "shifts of the vibrations at Γ with pressure", "method": {"name": "harmonic modes at Γ, from force constants by perturbation theory in r²SCAN, in cells with 2% less and more volume, with the shape and atoms relaxed", "program": "The DFT code, with our own scripts for the modes and their slopes", "known_error": "In our tests on 14 insulators without moments, half of 62 measured slopes, all under 10 cm⁻¹ per GPa, were met within 0.4, and nine in ten within 1.1."}, "notes": ["A Grüneisen parameter is −d ln ν/d ln V, and a slope is that times the frequency over the bulk modulus, both at zero pressure and 0 K.", "In our tests, two codes' Grüneisen parameters differed by up to 0.15 for lines above 170 cm⁻¹, and mostly by up to 0.4 for those from 90 to 150, and none under 90 was compared. For a line near 90 cm⁻¹ that pressure softens fast, they were −5.9 and −4.4.", "Polar modes are taken at their transverse frequencies.", "Wavevectors q are in the reciprocal axes of the conventional cell.", "The remaining notes are on the crystal's structure and ground state.", "In a wide-gap oxide of Ti, V, Nb, Ta, Mo or W, the gap in r²SCAN is typically 0 to 15% below the measured edge of absorption, by our tests."], "caution": "Some of these results are doubtful; see the notes after them.", "values": {"highest_mode_slope_cm-1_per_GPa": 5.0, "highest_mode_gruneisen_parameter": 0.97, "least_gruneisen_parameter_of_modes_from_50_cm-1": -1.86, "modes": [{"frequency_cm-1": 63, "symmetry": "A2", "allowed_in": "infrared", "gruneisen_parameter": 20.1, "slope_cm-1_per_GPa": 7.3, "kinetic_energy_and_motion": "Nb 58%, O 23%, Sr 19%"}, {"frequency_cm-1": 77, "symmetry": "E2", "allowed_in": "Raman", "gruneisen_parameter": 0.7, "slope_cm-1_per_GPa": 0.3, "kinetic_energy_and_motion": "Nb 86%"}, {"frequency_cm-1": 96, "symmetry": "E1", "allowed_in": "Raman and infrared", "gruneisen_parameter": 4.0, "slope_cm-1_per_GPa": 2.2, "kinetic_energy_and_motion": "Nb 58%, Sr 27%"}, {"frequency_cm-1": 107, "symmetry": "E2", "allowed_in": "Raman", "gruneisen_parameter": 0.0, "slope_cm-1_per_GPa": 0.0, "kinetic_energy_and_motion": "Sr 55%, Nb 35%"}, {"frequency_cm-1": 115, "symmetry": "E1", "allowed_in": "Raman and infrared", "gruneisen_parameter": 0.9, "slope_cm-1_per_GPa": 0.6, "kinetic_energy_and_motion": "Nb 88%"}, {"frequency_cm-1": 137, "symmetry": "B1", "allowed_in": "neither Raman nor infrared", "gruneisen_parameter": 2.4, "slope_cm-1_per_GPa": 1.9, "kinetic_energy_and_motion": "Sr 93%"}, {"frequency_cm-1": 144, "symmetry": "E2", "allowed_in": "Raman", "gruneisen_parameter": 4.9, "slope_cm-1_per_GPa": 4.0, "kinetic_energy_and_motion": "O 67%, Nb 27%"}, {"frequency_cm-1": 165, "symmetry": "E1", "allowed_in": "Raman and infrared", "gruneisen_parameter": 3.6, "slope_cm-1_per_GPa": 3.5, "kinetic_energy_and_motion": "O 49%, Sr 33%, Nb 17%"}, {"frequency_cm-1": 167, "symmetry": "A2", "allowed_in": "infrared", "gruneisen_parameter": 3.1, "slope_cm-1_per_GPa": 3.0, "kinetic_energy_and_motion": "Sr 62%, O 35%"}, {"frequency_cm-1": 170, "symmetry": "B2", "allowed_in": "neither Raman nor infrared", "gruneisen_parameter": -0.11, "slope_cm-1_per_GPa": -0.1, "kinetic_energy_and_motion": "Nb 51%, O 49%"}, {"frequency_cm-1": 188, "symmetry": "E1", "allowed_in": "Raman and infrared", "gruneisen_parameter": -1.3, "slope_cm-1_per_GPa": -1.4, "kinetic_energy_and_motion": "O 94%"}, {"frequency_cm-1": 191, "symmetry": "E2", "allowed_in": "Raman", "gruneisen_parameter": 0.61, "slope_cm-1_per_GPa": 0.7, "kinetic_energy_and_motion": "Nb 51%, O 27%, Sr 22%"}, {"frequency_cm-1": 197, "symmetry": "E2", "allowed_in": "Raman", "gruneisen_parameter": -0.3, "slope_cm-1_per_GPa": -0.3, "kinetic_energy_and_motion": "O 86%"}, {"frequency_cm-1": 200, "symmetry": "A2", "allowed_in": "infrared", "gruneisen_parameter": -0.99, "slope_cm-1_per_GPa": -1.1, "kinetic_energy_and_motion": "O 98%"}, {"frequency_cm-1": 207, "symmetry": "B2", "allowed_in": "neither Raman nor infrared", "gruneisen_parameter": 0.03, "slope_cm-1_per_GPa": 0.0, "kinetic_energy_and_motion": "O 92%"}, {"frequency_cm-1": 211, "symmetry": "B1", "allowed_in": "neither Raman nor infrared", "gruneisen_parameter": 0.54, "slope_cm-1_per_GPa": 0.7, "kinetic_energy_and_motion": "Nb 75%, O 25%"}, {"frequency_cm-1": 218, "symmetry": "A1", "allowed_in": "Raman", "gruneisen_parameter": 1.01, "slope_cm-1_per_GPa": 1.3, "kinetic_energy_and_motion": "O 56%, Nb 44%"}, {"frequency_cm-1": 222, "symmetry": "B1", "allowed_in": "neither Raman nor infrared", "gruneisen_parameter": -1.48, "slope_cm-1_per_GPa": -1.9, "kinetic_energy_and_motion": "O 88%"}, {"frequency_cm-1": 223, "symmetry": "E2", "allowed_in": "Raman", "gruneisen_parameter": 0.69, "slope_cm-1_per_GPa": 0.9, "kinetic_energy_and_motion": "O 52%, Nb 45%"}, {"frequency_cm-1": 230, "symmetry": "E1", "allowed_in": "Raman and infrared", "gruneisen_parameter": 0.75, "slope_cm-1_per_GPa": 1.0, "kinetic_energy_and_motion": "O 52%, Nb 32%, Sr 16%"}, {"frequency_cm-1": 232, "symmetry": "A1", "allowed_in": "Raman", "gruneisen_parameter": -1.86, "slope_cm-1_per_GPa": -2.5, "kinetic_energy_and_motion": "O 57%, Nb 43%"}, {"frequency_cm-1": 255, "symmetry": "E2", "allowed_in": "Raman", "gruneisen_parameter": 0.29, "slope_cm-1_per_GPa": 0.4, "kinetic_energy_and_motion": "O 65%, Nb 30%"}, {"frequency_cm-1": 273, "symmetry": "E1", "allowed_in": "Raman and infrared", "gruneisen_parameter": 0.82, "slope_cm-1_per_GPa": 1.3, "kinetic_energy_and_motion": "O 80%, Nb 20%"}, {"frequency_cm-1": 285, "symmetry": "B2", "allowed_in": "neither Raman nor infrared", "gruneisen_parameter": 1.48, "slope_cm-1_per_GPa": 2.4, "kinetic_energy_and_motion": "Nb 88%"}, {"frequency_cm-1": 287, "symmetry": "B1", "allowed_in": "neither Raman nor infrared", "gruneisen_parameter": -0.38, "slope_cm-1_per_GPa": -0.6, "kinetic_energy_and_motion": "Nb 75%, O 19%"}, {"frequency_cm-1": 292, "symmetry": "A2", "allowed_in": "infrared", "gruneisen_parameter": 1.56, "slope_cm-1_per_GPa": 2.6, "kinetic_energy_and_motion": "Nb 81%, O 16%"}, {"frequency_cm-1": 320, "symmetry": "E2", "allowed_in": "Raman", "gruneisen_parameter": 1.35, "slope_cm-1_per_GPa": 2.5, "kinetic_energy_and_motion": "O 93%"}, {"frequency_cm-1": 321, "symmetry": "E1", "allowed_in": "Raman and infrared", "gruneisen_parameter": 1.33, "slope_cm-1_per_GPa": 2.5, "kinetic_energy_and_motion": "O 56%, Nb 43%"}, {"frequency_cm-1": 328, "symmetry": "B1", "allowed_in": "neither Raman nor infrared", "gruneisen_parameter": 1.28, "slope_cm-1_per_GPa": 2.4, "kinetic_energy_and_motion": "O 87%"}, {"frequency_cm-1": 334, "symmetry": "E2", "allowed_in": "Raman", "gruneisen_parameter": 1.48, "slope_cm-1_per_GPa": 2.8, "kinetic_energy_and_motion": "Nb 59%, O 41%"}, {"frequency_cm-1": 335, "symmetry": "A2", "allowed_in": "infrared", "gruneisen_parameter": 1.58, "slope_cm-1_per_GPa": 3.1, "kinetic_energy_and_motion": "O 92%"}, {"frequency_cm-1": 346, "symmetry": "A1", "allowed_in": "Raman", "gruneisen_parameter": 0.89, "slope_cm-1_per_GPa": 1.8, "kinetic_energy_and_motion": "O 98%"}, {"frequency_cm-1": 350, "symmetry": "B2", "allowed_in": "neither Raman nor infrared", "gruneisen_parameter": 0.87, "slope_cm-1_per_GPa": 1.8, "kinetic_energy_and_motion": "O 83%, Nb 17%"}, {"frequency_cm-1": 353, "symmetry": "E1", "allowed_in": "Raman and infrared", "gruneisen_parameter": 1.06, "slope_cm-1_per_GPa": 2.2, "kinetic_energy_and_motion": "O 78%, Nb 22%"}, {"frequency_cm-1": 373, "symmetry": "A2", "allowed_in": "infrared", "gruneisen_parameter": -0.08, "slope_cm-1_per_GPa": -0.2, "kinetic_energy_and_motion": "O 69%, Nb 30%"}, {"frequency_cm-1": 380, "symmetry": "E1", "allowed_in": "Raman and infrared", "gruneisen_parameter": 1.9, "slope_cm-1_per_GPa": 4.2, "kinetic_energy_and_motion": "O 97%; stretches Nb–O"}, {"frequency_cm-1": 382, "symmetry": "E2", "allowed_in": "Raman", "gruneisen_parameter": 2.34, "slope_cm-1_per_GPa": 5.2, "kinetic_energy_and_motion": "O 92%; stretches Nb–O"}, {"frequency_cm-1": 409, "symmetry": "A2", "allowed_in": "infrared", "gruneisen_parameter": 1.28, "slope_cm-1_per_GPa": 3.0, "kinetic_energy_and_motion": "O 60%, Nb 40%"}, {"frequency_cm-1": 409, "symmetry": "E2", "allowed_in": "Raman", "gruneisen_parameter": 1.32, "slope_cm-1_per_GPa": 3.1, "kinetic_energy_and_motion": "O 66%, Nb 34%"}, {"frequency_cm-1": 420, "symmetry": "E1", "allowed_in": "Raman and infrared", "gruneisen_parameter": 1.81, "slope_cm-1_per_GPa": 4.4, "kinetic_energy_and_motion": "O 66%, Nb 34%; stretches Nb–O"}, {"frequency_cm-1": 423, "symmetry": "B2", "allowed_in": "neither Raman nor infrared", "gruneisen_parameter": 0.39, "slope_cm-1_per_GPa": 0.9, "kinetic_energy_and_motion": "O 89%"}, {"frequency_cm-1": 450, "symmetry": "E2", "allowed_in": "Raman", "gruneisen_parameter": 2.11, "slope_cm-1_per_GPa": 5.5, "kinetic_energy_and_motion": "O 99%; stretches Nb–O"}, {"frequency_cm-1": 452, "symmetry": "E1", "allowed_in": "Raman and infrared", "gruneisen_parameter": 2.01, "slope_cm-1_per_GPa": 5.2, "kinetic_energy_and_motion": "O 96%; stretches Nb–O"}, {"frequency_cm-1": 466, "symmetry": "B1", "allowed_in": "neither Raman nor infrared", "gruneisen_parameter": 0.09, "slope_cm-1_per_GPa": 0.2, "kinetic_energy_and_motion": "O 91%"}, {"frequency_cm-1": 469, "symmetry": "A1", "allowed_in": "Raman", "gruneisen_parameter": -0.38, "slope_cm-1_per_GPa": -1.0, "kinetic_energy_and_motion": "O 90%"}, {"frequency_cm-1": 472, "symmetry": "B1", "allowed_in": "neither Raman nor infrared", "gruneisen_parameter": 0.19, "slope_cm-1_per_GPa": 0.5, "kinetic_energy_and_motion": "O 97%"}, {"frequency_cm-1": 480, "symmetry": "E2", "allowed_in": "Raman", "gruneisen_parameter": 1.98, "slope_cm-1_per_GPa": 5.5, "kinetic_energy_and_motion": "O 94%; stretches Nb–O"}, {"frequency_cm-1": 510, "symmetry": "A2", "allowed_in": "infrared", "gruneisen_parameter": 1.27, "slope_cm-1_per_GPa": 3.7, "kinetic_energy_and_motion": "O 80%, Nb 20%; stretches Nb–O"}, {"frequency_cm-1": 531, "symmetry": "E1", "allowed_in": "Raman and infrared", "gruneisen_parameter": 1.33, "slope_cm-1_per_GPa": 4.1, "kinetic_energy_and_motion": "O 87%; stretches Nb–O"}, {"frequency_cm-1": 535, "symmetry": "B2", "allowed_in": "neither Raman nor infrared", "gruneisen_parameter": 1.75, "slope_cm-1_per_GPa": 5.4, "kinetic_energy_and_motion": "O 90%; stretches Nb–O"}, {"frequency_cm-1": 538, "symmetry": "A1", "allowed_in": "Raman", "gruneisen_parameter": 0.69, "slope_cm-1_per_GPa": 2.1, "kinetic_energy_and_motion": "O 100%"}, {"frequency_cm-1": 555, "symmetry": "A2", "allowed_in": "infrared", "gruneisen_parameter": 2.58, "slope_cm-1_per_GPa": 8.3, "kinetic_energy_and_motion": "O 99%; stretches Nb–O"}, {"frequency_cm-1": 567, "symmetry": "B2", "allowed_in": "neither Raman nor infrared", "gruneisen_parameter": 1.79, "slope_cm-1_per_GPa": 5.9, "kinetic_energy_and_motion": "O 93%; stretches Nb–O"}, {"frequency_cm-1": 578, "symmetry": "E1", "allowed_in": "Raman and infrared", "gruneisen_parameter": 1.92, "slope_cm-1_per_GPa": 6.4, "kinetic_energy_and_motion": "O 97%; stretches Nb–O"}, {"frequency_cm-1": 588, "symmetry": "E2", "allowed_in": "Raman", "gruneisen_parameter": 1.74, "slope_cm-1_per_GPa": 5.9, "kinetic_energy_and_motion": "O 97%; stretches Nb–O"}, {"frequency_cm-1": 607, "symmetry": "E1", "allowed_in": "Raman and infrared", "gruneisen_parameter": 2.14, "slope_cm-1_per_GPa": 7.5, "kinetic_energy_and_motion": "O 99%; stretches Nb–O"}, {"frequency_cm-1": 621, "symmetry": "E2", "allowed_in": "Raman", "gruneisen_parameter": 2.0, "slope_cm-1_per_GPa": 7.2, "kinetic_energy_and_motion": "O 99%; stretches Nb–O"}, {"frequency_cm-1": 822, "symmetry": "B1", "allowed_in": "neither Raman nor infrared", "gruneisen_parameter": 1.02, "slope_cm-1_per_GPa": 4.8, "kinetic_energy_and_motion": "O 92%; stretches Nb–O"}, {"frequency_cm-1": 838, "symmetry": "E1", "allowed_in": "Raman and infrared", "gruneisen_parameter": 1.2, "slope_cm-1_per_GPa": 5.8, "kinetic_energy_and_motion": "O 100%; stretches Nb–O"}, {"frequency_cm-1": 843, "symmetry": "E2", "allowed_in": "Raman", "gruneisen_parameter": 1.18, "slope_cm-1_per_GPa": 5.7, "kinetic_energy_and_motion": "O 99%; stretches Nb–O"}, {"frequency_cm-1": 873, "symmetry": "A1", "allowed_in": "Raman", "gruneisen_parameter": 0.98, "slope_cm-1_per_GPa": 4.9, "kinetic_energy_and_motion": "O 100%; stretches Nb–O"}, {"frequency_cm-1": 882, "symmetry": "B2", "allowed_in": "neither Raman nor infrared", "gruneisen_parameter": 0.97, "slope_cm-1_per_GPa": 5.0, "kinetic_energy_and_motion": "O 91%; stretches Nb–O"}], "bulk_modulus_GPa": 173, "percent_change_of_axes_for_1_percent_of_volume": {"a": 0.39, "c": 0.22}}, "structure": {"cell": {"a": 6.28, "c": 12.35}, "sites": [["Sr", "2c", "1/3", "2/3", 0.25], ["Nb", "2d", "1/3", "2/3", 0.75], ["Nb", "6g", 0.6446, 0, 0], ["O", "4f", "1/3", "2/3", 0.0346], ["O", "6g", 0.2425, 0, 0], ["O", "12i", 0.0626, 0.4367, 0.6538]], "relaxed_in": "r²SCAN", "starting_structure": "a guess, made by putting other elements into another crystal's structure, and relaxing or resizing it with learned potentials"}, "ground_state": {"method": "r²SCAN", "program": "dft", "energy_above_hull_meV_per_atom": 0, "magnetic_order": "none"}, "notes_on_the_results": {"notes": ["Its harmonic spectrum, by frozen waves, has a mode of 28i cm⁻¹ at q = (1/8, 1/8, 0), so the crystal may distort at 0 K, and all of this is for the undistorted structure."]}, "run_times": {"this_property": ["r²SCAN relaxation in a fixed cell, 5 runs (32 atoms, 108 k-points): from 20 s (2 steps) to 36 s (5 steps) on 16 vCPUs (AMD EPYC), summing to 2.4 min.", "r²SCAN DFPT Γ-point phonons with their ground state, 3 runs (32 atoms, 32 k-points): 56 s to 2.3 min each on 16 vCPUs, summing to 4.2 min.", "Together these used 1.8 vCPU-hours."]}}